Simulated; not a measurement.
{"formula": "Sr2FeAlO6", "space_group": "P4/mmm", "property": "magnetic moments under pressure", "method": {"name": "r²SCAN+U (U = 2.5 eV on Fe), from cells of slightly less and more volume with the shape and atoms relaxed, at 0 K", "program": "dft", "known_error": "In our tests of r²SCAN on three strongly magnetic metals, the net moment's fall with pressure was within 12% of the measured one in two of them, but three times too small in YFe₂, and in 29 crystals whose d ln m/d ln V was 1 or more, another meta-GGA found no magnetic order in half, and typically differed by a factor of two in the rest."}, "notes": ["The remaining notes are on the crystal's structure and ground state.", "r²SCAN+U can choose the wrong magnetic order, or give one to a crystal that really has none."], "caution": "Some of these results are doubtful; see the notes after them.", "values": {"log_moment_slope_with_log_volume": null, "hydrostatic_bulk_modulus_GPa": 159}, "structure": {"cell": {"a": 3.811, "c": 7.618}, "sites": [["Sr", "2g", 0, 0, 0.2532], ["Fe", "1c", 0.5, 0.5, 0], ["Al", "1d", 0.5, 0.5, 0.5], ["O", "2e", 0, 0.5, 0.5], ["O", "2f", 0, 0.5, 0], ["O", "2h", 0.5, 0.5, 0.2433]], "relaxed_in": "r²SCAN+U (U = 2.5 eV on Fe)", "starting_structure": "a calculated one, made by putting other elements into a structure from the Materials Project or the Crystallography Open Database and relaxing it with the learned potential PET-OMat"}, "ground_state": {"method": "r²SCAN+U", "program": "dft", "energy_above_hull_meV_per_atom": 42, "magnetic_order": "ferromagnetic"}, "notes_on_the_results": {"notes": ["With 2% less and more volume (steps of 0.02 in ln V), and the shape and atoms relaxed, in the same magnetic order, the pressure changes by +3.35 and −3.01 GPa, which is a bulk modulus of 159 GPa. Each 1% of volume changes a by 0.34% and c by 0.32%.", "The integral of the spin density's size, which is 0.43 μB per atom, changes by −2.86% when squeezed and by +4.92% when stretched. Those make no single slope, as where the spin state changes. The squeezed side alone gives a d ln m/d ln V of 1.43 and the stretched side 2.46, and neither counts as a result.", "The remaining notes are on the crystal's structure and ground state.", "The crystal comes out as a metal with its U, which suits insulators: a U favours moments, and an order of charges or orbitals that would open a gap can be missed."]}, "run_times": {"this_property": ["r²SCAN+U relaxation in a fixed cell, 5 runs (10 atoms, 810 k-points, spin-polarised): from 14 s to 22 s (both of those: 3 steps) on 16 vCPUs (AMD EPYC), summing to 84 s."]}}